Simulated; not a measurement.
{"formula": "BaSb2", "space_group": "P2_1/m", "property": "Seebeck coefficient against doping and temperature", "of": {"carriers": "electrons"}, "method": {"name": "Boltzmann equation at a constant relaxation time, on HSE06's bands with spin–orbit coupling, as our own script fitted them to its levels and r²SCAN's", "program": "The DFT code and BoltzTraP2 26.3.1", "known_error": "In our tests on five undoped semimetals at 300 K, it had the wrong sign in two, and missed the measured coefficients by 8 to 79 μV/K, while it gave another, Fe₂VAl, a false gap of about 1 eV. In later tests with the DFT code on ScAs and WSi₂, whose bands overlap by over 1 eV, it had the right signs, and missed their small coefficients by up to 7 μV/K. Our only test on a doped crystal whose bands overlap by over 0.1 eV in r²SCAN was Cu₃SbSe₄, which is really a semiconductor, and there it missed measured coefficients by up to 370 μV/K."}, "notes": ["BoltzTraP2 interpolated the bands from 616 k-points that symmetry leaves distinct, and misses further points near the edges by about 4 meV.", "Each mass is that of one parabolic band with as many electrons and the same conductivity or Seebeck coefficient. Those are of the electrons alone, and count the undoped crystal's own among them.", "The values without an axis are for grains of all orientations side by side. In so low a symmetry the axes are the conductivity's principal ones, which are found anew at each doping and temperature.", "While one sign of carrier conducts, the coefficient depends on how the relaxation time changes with energy, and not on its length. The second set of values has scattering in proportion to the density of states, which in doped crystals missed measurements by more, nearly always falling short, and sometimes had the wrong sign. Among undoped semimetals it had the measured sign in CoSi, NbP, NbAs, TaAs and ScAs, but on r²SCAN's bands not in Fe₂VAl.", "Doping only moves the Fermi level in the static crystal's bands, which is crude at 10²¹ per cm³. Phonon drag and polarons are left out, and whether the crystal can be so doped or so heated isn't calculated."], "caution": "Some of these results are doubtful; see the notes after them.", "structure": {"cell": {"a": 11.649, "b": 4.386, "c": 12.634, "beta": 100.28}, "sites": [["Ba", "2e", 0.0537, 0.25, 0.2675], ["Ba", "2e", 0.3838, 0.25, 0.5978], ["Ba", "2e", 0.7178, 0.25, 0.9358], ["Sb", "2e", 0.0532, 0.25, 0.9497], ["Sb", "2e", 0.071, 0.25, 0.5501], ["Sb", "2e", 0.4033, 0.25, 0.8796], ["Sb", "2e", 0.3911, 0.25, 0.2799], ["Sb", "2e", 0.7165, 0.25, 0.6207], ["Sb", "2e", 0.7398, 0.25, 0.219]], "relaxed_in": "r²SCAN+rVV10", "starting_structure": "a measured one from the Crystallography Open Database"}, "values": {"net_doping_per_cm3": [1e+18, 1e+19, 1e+20, 1e+21], "seebeck_coefficient_microvolt_per_K": {"300 K": [-40, -90, -106, -36], "600 K": [-30, -47, -126, -67], "900 K": [-29, -37, -99, -92]}, "seebeck_coefficient_with_scattering_by_density_of_states_microvolt_per_K": {"300 K": [-3, -27, -54, 9], "600 K": [8, 0, -52, 5], "900 K": [15, 11, -19, -10]}, "seebeck_coefficient_by_axis_microvolt_per_K": {"best conducting": {"300 K": [-98, -145, -125, -32], "600 K": [-81, -99, -155, -60], "900 K": [-72, -80, -133, -85]}, "second": {"300 K": [98, 53, -75, -36], "600 K": [98, 90, -87, -71], "900 K": [81, 77, 17, -121]}, "third": {"300 K": [-194, -171, -66, -68], "600 K": [-118, -123, -40, -106], "900 K": [-65, -72, -103, -102]}}, "conductivity_over_relaxation_time_1e18_per_ohm_m_s": {"300 K": [2.7, 3.0, 11, 65], "600 K": [7.3, 7.4, 12, 62], "900 K": [13, 13, 15, 57]}, "conductivity_over_relaxation_time_by_axis_1e18_per_ohm_m_s": {"best conducting": {"300 K": [3.7, 4.4, 21, 150], "600 K": [12, 13, 23, 140], "900 K": [23, 23, 29, 130]}, "second": {"300 K": [3.1, 2.8, 7.8, 27], "600 K": [6.9, 6.6, 6.5, 25], "900 K": [11, 10, 9.0, 25]}, "third": {"300 K": [1.4, 1.9, 4.3, 21], "600 K": [2.9, 3.1, 5.1, 22], "900 K": [4.8, 4.9, 6.2, 21]}}, "undoped_seebeck_coefficient_microvolt_per_K": {"300 K": -33, "600 K": -28, "900 K": -28}, "undoped_seebeck_coefficient_with_scattering_by_density_of_states_microvolt_per_K": {"300 K": 0, "600 K": 9, "900 K": 15}, "undoped_seebeck_coefficient_by_axis_microvolt_per_K": {"best conducting": {"300 K": -91, "600 K": -79, "900 K": -71}, "second": {"300 K": 102, "600 K": 99, "900 K": 82}, "third": {"300 K": -196, "600 K": -117, "900 K": -64}}, "undoped_conductivity_over_relaxation_time_1e18_per_ohm_m_s": {"300 K": 2.7, "600 K": 7.3, "900 K": 13}, "undoped_conductivity_over_relaxation_time_by_axis_1e18_per_ohm_m_s": {"best conducting": {"300 K": 3.6, "600 K": 12, "900 K": 23}, "second": {"300 K": 3.2, "600 K": 6.9, "900 K": 11}, "third": {"300 K": 1.3, "600 K": 2.9, "900 K": 4.8}}, "undoped_carriers_of_each_sign_per_cm3": {"300 K": 1.2e+19, "600 K": 3.8e+19, "900 K": 7.8e+19}, "fermi_level_above_the_conduction_band_bottom_eV": {"300 K": [0.01, 0.02, 0.09, 0.34], "600 K": [0.0, 0.0, 0.07, 0.32], "900 K": [-0.01, -0.01, 0.04, 0.29]}, "conductivity_mass_in_electron_masses": {"300 K": [0.22, 0.23, 0.26, 0.43], "600 K": [0.28, 0.28, 0.3, 0.46], "900 K": [0.34, 0.34, 0.35, 0.49]}, "seebeck_mass_in_electron_masses": {"300 K": [0.75, 0.77, 0.86, 1.2], "600 K": [0.84, 0.84, 0.86, 1.1], "900 K": [0.91, 0.91, 0.93, 1.1]}, "highest_power_factor_over_relaxation_time_1e10_W_per_m_K2_s": {"300 K": 12, "600 K": 28, "900 K": 50}, "doping_at_that_power_factor_per_cm3": {"300 K": 1e+20, "600 K": 9e+20, "900 K": 8e+20}, "seebeck_coefficient_at_that_power_factor_microvolt_per_K": {"300 K": -107, "600 K": -70, "900 K": -101}, "with_a_coefficient_of_at_least_100_microvolt_per_K": {"highest_power_factor_over_relaxation_time_1e10_W_per_m_K2_s": {"600 K": 27}, "doping_at_that_power_factor_per_cm3": {"600 K": 3e+20}, "seebeck_coefficient_at_that_power_factor_microvolt_per_K": {"600 K": -100}}, "overlap_of_these_bands_eV": 0.01}, "ground_state": {"method": "r²SCAN+rVV10", "program": "dft", "energy_above_hull_meV_per_atom": 0, "magnetic_order": "none"}, "notes_on_the_results": {"notes": ["The bands are r²SCAN's, corrected by a fit to HSE06's own levels at 59 k-points. Near the edges the fit misses a point that is left out of it by about 29 meV, on average.", "The bands have next to no gap or overlap, against an overlap of 0.10 eV in r²SCAN with spin–orbit coupling. A narrow gap or an overlap can change much with the method, and these results with it. HSE06 was made self-consistent on a thin k-mesh, which can widen a narrow gap by about 0.05 eV.", "Within 0.3 eV of their bottom, the conduction bands have minima at a point near k = (0.31, 0.02, 0.22) (2 valleys), at the zone-boundary point k = (0, 0, 0.5) (one valley, 0.02 eV higher), at the zone-boundary point k = (0, 0, 0.5) (one valley, 0.05 eV higher), at a point near k = (0, 0.4, 0) (2 valleys, 0.21 eV higher) and further off at other points. Here k is in the reciprocal axes of the conventional cell. Near the valence band's top the fit misses one of HSE06's own levels by 25 meV. Near the conduction band's bottom the fit misses one of HSE06's own levels by 107 meV, so a valley there may be only the fit's, and the electrons' masses and coefficients may be well off. Valleys with a barrier of under 15 meV between them count as one.", "If the real crystal has a gap, even HSE06 may leave it too narrow or closed, since the structure was relaxed without one, which can move the bonds that set it.", "The undoped crystal's own electrons and holes change the coefficient by 10 μV/K or more up to 10¹⁹ per cm³ at 300 K, up to 10²⁰ at 600 K and up to 10²⁰ at 900 K, and the second set's often at heavier doping and lower temperature too. Those values hang on the overlap, and on giving electrons and holes the same relaxation time.", "The undoped values hang on the overlap, and the coefficient above all on the assumption that electrons and holes have the same relaxation time. At 600 and 900 K the two sets disagree even in its sign, so the bands alone don't settle it.", "The highest power factor is sought among the dopings of 10¹⁷ to 10²¹ per cm³ that give the coefficient the carriers' own sign, and leave the Fermi level within 0.5 eV of the overlap. At 600 K its coefficient is under 100 μV/K in size, so the carriers' own conduction of heat would leave a poor thermoelectric.", "The remaining notes are on the crystal's structure and ground state.", "Learned potentials relaxed some other structures of this formula and put them higher, and DFT didn't calculate them, so one may still be lower.", "The ground state's bands, in r²SCAN+rVV10, touch or overlap only slightly, and that functional can close a real gap."]}, "run_times": {"this_property": ["r²SCAN single point (18 atoms, 18 k-points): 17 s on 4 vCPUs (Intel Xeon).", "r²SCAN single point (18 atoms, 140 k-points): 25 s on 16 vCPUs (Intel Xeon).", "r²SCAN single point with band energies, 3 runs (18 atoms, 84 k-points): from 19 s (bands at 11 k-points) to 56 s (bands at 135 k-points) on 16 vCPUs (Intel Xeon), summing to 1.8 min.", "r²SCAN+SOC single point with band energies, 18 runs (18 atoms, 90 k-points): from 69 s (bands at 25 k-points) to 3.7 min (bands at 52 k-points) on 16 vCPUs, summing to 38 min.", "Gaussian-process model of a hybrid's correction to the bands, 5 runs: 3 to 4 s each on 4 vCPUs (AMD EPYC), summing to 19 s.", "HSE06+SOC single point with band energies, 9 runs (18 atoms, 8 k-points, bands at 6 k-points, light settings): 2.5 to 6.3 min each on 32 vCPUs (Intel Xeon), summing to 35 min.", "BoltzTraP2, band interpolation and Boltzmann transport (18 atoms, 14 bands, 616 irreducible k-points): 12 s on 4 vCPUs (AMD EPYC).", "BoltzTraP2, band interpolation and search for valleys (18 atoms, 14 bands, 616 irreducible k-points): 9 s on 4 vCPUs (AMD EPYC).", "Together these used 29 vCPU-hours."]}}